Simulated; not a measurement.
{"formula": "Ti2Fe2RhIrAl2", "space_group": "P-4m2", "property": "magnetic ground state among collinear orders", "method": {"name": "r²SCAN", "program": "dft", "known_error": "On insulators without a U in our tests, it told rightly whether a magnet has a net moment or is an antiferromagnet in 124 of 135, missed measured ordered moments by 0.4 μB on average, and gave an order to 9 of 22 that really have none. Its competing phases and elements may have used any of our builds. Put on one zero, their energies agreed within 0.13 meV per atom in nine of ten, but about one magnetic run in fifty ended in another state."}, "notes": ["The values leave out spin–orbit coupling.", "In an intermetallic compound, boride, carbide or silicide of a transition metal, the gap in r²SCAN can be too wide as well as too narrow."], "values": {"magnetic_order": "none", "kind_of_order_is_decided_in_this_method": true, "net_moment_μB_per_formula_unit": 0.0}, "structure": {"cell": {"a": 4.197, "c": 5.935}, "sites": [["Ti", "2g", 0, 0.5, 0.249], ["Fe", "1a", 0, 0, 0], ["Fe", "1c", 0.5, 0.5, 0.5], ["Rh", "1b", 0.5, 0.5, 0], ["Ir", "1d", 0, 0, 0.5], ["Al", "2g", 0, 0.5, 0.7508]], "relaxed_in": "r²SCAN", "starting_structure": "a calculated one from the Open Quantum Materials Database"}, "ground_state": {"method": "r²SCAN", "program": "dft", "energy_above_hull_meV_per_atom": 0}, "notes_on_the_results": {"notes": ["No lower state came from starting with parallel or opposed spins."]}}